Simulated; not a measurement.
{"formula": "C8H10K4O13", "space_group": "C2", "property": "Pockels effect", "method": {"name": "r²SCAN perturbation theory for χ⁽²⁾, the Raman tensors and the Born charges, and r²SCAN+rVV10 finite displacements for the vibrations at Γ, in a clamped cell at 0 K and at low optical frequency", "program": "The DFT code, with our own scripts for combining those by Veithen, Gonze and Ghosez's formula", "known_error": "The error of these figures isn't known, since our tests against measurement counted no such run."}, "notes": ["The groups that contain hydrogen are held in one orientation here. In a real crystal such groups often turn or are disordered, which can average their share of the effect away.", "The remaining notes are on the crystal's structure and ground state.", "The gap in r²SCAN+rVV10 is typically 20 to 30% too narrow, by our tests."], "structure": {"cell": {"a": 15.364, "b": 4.975, "c": 12.489, "beta": 127.84}, "sites": [["K", "4c", 0.1203, 0, 0.3873], ["K", "4c", 0.16, 0.4742, 0.1581], ["H", "4c", 0.0266, 0.9735, 0.9642], ["H", "4c", 0.0163, 0.4726, 0.599], ["H", "4c", 0.1123, 0.9523, 0.6303], ["H", "4c", 0.1424, 0.2594, 0.8114], ["H", "4c", 0.2048, 0.947, 0.0246], ["C", "4c", 0.0582, 0.5706, 0.8336], ["C", "4c", 0.0948, 0.5778, 0.669], ["C", "4c", 0.1417, 0.4799, 0.8114], ["C", "4c", 0.1687, 0.5019, 0.6299], ["O", "2a", 0, 0.0955, 0], ["O", "4c", 0.0379, 0.4811, 0.2478], ["O", "4c", 0.0762, 0.8583, 0.6625], ["O", "4c", 0.0896, 0.7352, 0.9283], ["O", "4c", 0.1816, 0.2556, 0.6205], ["O", "4c", 0.2108, 0.6902, 0.6089], ["O", "4c", 0.2485, 0.5857, 0.9072]], "relaxed_in": "r²SCAN+rVV10", "starting_structure": "a measured one from the Crystallography Open Database"}, "values": {"largest_r_pm_per_V": null, "largest_n3r_pm_per_V": null, "largest_n3r_over_the_permittivity_along_the_field_pm_per_V": null}, "ground_state": {"method": "r²SCAN+rVV10", "program": "dft", "energy_above_hull_meV_per_atom": 124, "magnetic_order": "none"}, "notes_on_the_results": {"notes": ["This run failed a check, so its figures are only in these notes, as calculated, and aren't given as values. A polar vibration, at 30 cm⁻¹, is too near zero to tell whether the crystal would distort, since for such a vibration a real frequency under 38 cm⁻¹ can't be told from an imaginary one. That vibration's kinetic energy is 60% O, 20% K and 16% C. The polar vibrations' springs are so weak, above all that of the one at 30 cm⁻¹, that an error of 0.06 eV/Å² in the force constants could change the result by more than a quarter.", "The electrons' response keeps r²SCAN's own gap, which is about 5.0 eV on its k-mesh, though a mesh can miss the band edges. The cell is clamped, as above its acoustic resonances, so the part that a piezoelectric strain adds is left out.", "r in pm/V, with its electrons' and its ions' parts in brackets, and x along a, y along b and z normal to both: r₄₃ = +3.58 (0.00, +3.58), r₆₃ = +1.85 (+0.13, +1.71), r₄₁ = +1.41 (+0.14, +1.27), r₂₂ = −1.11 (−0.09, −1.01), r₆₁ = +0.46 (+0.04, +0.42), r₅₂ = +0.26 (+0.14, +0.12), and the other independent entries are smaller.", "The largest coefficient for any polarisation of the light and direction of the field is 4.30 pm/V, for light polarised at θ = 51° from z and φ = 67° from x, and a field at θ = 21° from z and φ = −14° from x. The clamped permittivity along that field is 6.83.", "Of that coefficient, taken as positive, the electrons give +0.10 pm/V and the ions +4.20. The ions' largest parts come from the vibrations at 30 cm⁻¹ (+3.28 pm/V, with its kinetic energy 60% on O, 20% on K and 16% on C) and 49 cm⁻¹ (+0.64 pm/V, with 61% on O and 29% on K). With the force constants stiffer by an assumed error of 0.06 eV/Å², the largest r would be about 2.09 pm/V. With them as much softer, it could change far more.", "The electrons' refractive index n at low frequency is 1.508 for light polarised at θ = 21° from z and φ = 0° from x; 1.548 at θ = 69° from z and φ = 180° from x; 1.551 along b (x lies along a, and z is normal to a and b). A field E changes the refractive index n by −n³rE/2.", "The product n³r reaches 15.4 pm/V, for about the same light and field as r.", "The ratio of n³r to the clamped permittivity along the field reaches 2.38 pm/V, for light polarised at θ = 53° from z and φ = 67° from x, and a field at θ = 8° from z and φ = −107° from x. There n is 1.530, the clamped permittivity is 5.99, and r is 3.98 pm/V, of which the electrons give +0.05 pm/V and the ions +3.92. The ions' largest part comes from the vibration at 30 cm⁻¹ (+2.99 pm/V, with its kinetic energy 60% on O, 20% on K and 16% on C). With the force constants stiffer by an assumed error of 0.06 eV/Å², the r in the largest n³r over the permittivity would be about 1.97 pm/V. With them as much softer, it could change far more."]}, "run_times": {"this_property": ["r²SCAN DFPT Raman tensors and χ⁽²⁾ with their ground state (35 atoms, 10 k-points, 30-point k-mesh for the density and further k-points of its own for the field's response): 6 s on one H100 GPU.", "r²SCAN+rVV10 finite-difference Γ-point phonons with their ground state (35 atoms, 30 k-points): 4.8 min on 16 vCPUs (AMD EPYC).", "r²SCAN DFPT permittivity and Born charges with their ground state (35 atoms, 30 k-points, further k-points of its own for the field's response): 11 s on 16 vCPUs (AMD EPYC).", "Together these used 80 vCPU-minutes and 6 s of an H100."]}}